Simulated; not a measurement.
{"material": "amorphous Ta₀.₇Y₀.₃O₂.₂ on Ge", "family": "amorphous insulators on silicon, germanium and other cubic channels", "design": {"channel": "Ge", "host": "Ta", "guest": "Y", "share": 0.3, "nitrogen": 0}, "what": "one periodic stack of amorphous Ta₀.₇Y₀.₃O₂.₂ and Ge(001), with two interfaces", "formula": "Ta28Y12Ge88O104", "method": "A stack is periodic, with two abrupt interfaces on Ge(001), and has no native oxide, interlayer, hydrogen or fixed charge. The insulator has just enough extra anions to take the electrons of the faces' cut bonds. The insulator was melted and quenched between the faces by the learned potential PET-MAD, with every mass set to 25 u, under restraints that keep the channel whole, its back bonds free of anions, the anions apart and the film unpolarised. Then r²SCAN relaxed it for up to about eight steps at one k-point, with the channel's inner planes held, and lined up the two sides by the potentials at their atoms. The insulator's edges are medians over 6 cells of the glass alone, which PET-MAD quenched and r²SCAN relaxed. They are from PBE0 with 1/ε∞ of exact exchange, in one snapshot of PET-MAD's zero-point and 300 K vibrations. The channel's edges are HSE06's at r²SCAN's lattice, with the valence edge raised as spin–orbit coupling raises r²SCAN's. The code is our DFT code, but for the channel's lattice and spin–orbit shift and the glass's ε∞, which are VASP's.", "check_against_measurements": {"summary": "This method failed its check, against internal photoemission from one group on 12 channels and photoemission from seven groups on silicon. Between channels, a change in the insulator's conduction edge over the channel's valence edge was 0.68 eV off (root mean square), where 0.5 was allowed and predicting no change gives 0.70. A change of insulator was 0.69 eV off for electrons, against 0.64, and 0.87 for holes, against 0.92. Without silica, both were about twice as far off as predicting no change. Against internal photoemission, the conduction edges of insulators other than silica lay 0.5 eV too low on silicon, on average, and 0.5 eV too high on germanium. Barriers for holes were 0.7 eV too high on average, and Al₂O₃'s and HfO₂'s on silicon 0.9 to 2.3 eV too high. Nine of the alloy channels weren't compared, SiGe among them. The channel's gap, which the barrier for electrons subtracts, is unchecked, as are the density, the permittivity and the bonds.", "properties": {}}, "caveats": ["The potential feels no long-range field, and it sets where the ions near the interface end up, and so the interface's dipole. Melting eight pairs again in r²SCAN moved their mean barriers by up to 0.7 eV, and the standard errors leave that out.", "A stack has a gap if r²SCAN gives it over 0.3 eV at its one k-point. The others are averaged in, and the mean is unsound if they are the majority.", "By our own rule, a cell is partly crystallised if its cations' strongest Bragg peak is over half a perfect crystal's. Glassy ones have 0.15 to 0.4 of it, and some lie between.", "The hybrid's gaps of these glasses can miss those of real films by about 2 eV either way. Silica's is 9.9 eV against a measured 8.9 (Afanas'ev and Stesmans, 2000)."], "this_stack": {"electron_barrier_ev": 1.518, "hole_barrier_ev": 3.72, "r2scan_gap_at_one_k_point_ev": 0.779}, "mean_of_all_stacks": {"electron_barrier_ev": 1.886, "hole_barrier_ev": 3.35, "percent_with_a_gap": 100.0}, "partly_crystallised": false, "strongest_bragg_peak_of_the_cations": 0.305, "mean_atom_of_the_channel_faces": {"bonds_to_insulator_anions": 2.25, "bonds_to_insulator_cations": 0.0, "bonds_along_the_face": 0.0, "share_with_under_four_bonds": 0.0}, "largest_force_left_ev_angstrom": 0.095, "quench_ps": 13.8, "structure_from_learned_potential": {"lattice_angstrom": [[11.361, 0.0, 0.0], [0.0, 11.361, 0.0], [0.0, 0.0, 32.738]], "sites_fractional": [["Ge", 0.0354, 0.0081, 0.4309], ["Ge", 0.229, 0.2335, 0.4435], ["Ge", 0.9889, 0.4714, 0.4424], ["Ge", 0.2659, 0.7705, 0.4276], ["Ge", 0.4707, 0.9753, 0.4297], ["Ge", 0.7745, 0.2603, 0.4332], ["Ge", 0.5357, 0.521, 0.4351], ["Ge", 0.7514, 0.7203, 0.4306], ["Ge", 0.1303, 0.3743, 0.3938], ["Ge", 0.366, 0.1293, 0.3927], ["Ge", 0.135, 0.8778, 0.383], ["Ge", 0.3853, 0.6221, 0.3921], ["Ge", 0.6293, 0.3718, 0.3912], ["Ge", 0.8833, 0.1185, 0.3914], ["Ge", 0.6302, 0.8688, 0.393], ["Ge", 0.8879, 0.6091, 0.388], ["Ge", 0.0038, 0.2515, 0.3484], ["Ge", 0.2558, 0.0087, 0.3444], ["Ge", 0.9984, 0.7494, 0.3464], ["Ge", 0.2529, 0.5005, 0.3494], ["Ge", 0.4978, 0.2502, 0.3495], ["Ge", 0.7502, 0.9987, 0.349], ["Ge", 0.5023, 0.7512, 0.3477], ["Ge", 0.7508, 0.4972, 0.3464], ["Ge", 0.125, 0.125, 0.3036], ["Ge", 0.375, 0.375, 0.3036], ["Ge", 0.125, 0.625, 0.3036], ["Ge", 0.375, 0.875, 0.3036], ["Ge", 0.625, 0.125, 0.3036], ["Ge", 0.875, 0.375, 0.3036], ["Ge", 0.625, 0.625, 0.3036], ["Ge", 0.875, 0.875, 0.3036], ["Ge", 0.0, 0.0, 0.2603], ["Ge", 0.25, 0.25, 0.2603], ["Ge", 0.0, 0.5, 0.2603], ["Ge", 0.25, 0.75, 0.2603], ["Ge", 0.5, 0.0, 0.2603], ["Ge", 0.75, 0.25, 0.2603], ["Ge", 0.5, 0.5, 0.2603], ["Ge", 0.75, 0.75, 0.2603], ["Ge", 0.125, 0.375, 0.2169], ["Ge", 0.375, 0.125, 0.2169], ["Ge", 0.125, 0.875, 0.2169], ["Ge", 0.375, 0.625, 0.2169], ["Ge", 0.625, 0.375, 0.2169], ["Ge", 0.875, 0.125, 0.2169], ["Ge", 0.625, 0.875, 0.2169], ["Ge", 0.875, 0.625, 0.2169], ["Ge", 0.0, 0.25, 0.1735], ["Ge", 0.25, 0.0, 0.1735], ["Ge", 0.0, 0.75, 0.1735], ["Ge", 0.25, 0.5, 0.1735], ["Ge", 0.5, 0.25, 0.1735], ["Ge", 0.75, 0.0, 0.1735], ["Ge", 0.5, 0.75, 0.1735], ["Ge", 0.75, 0.5, 0.1735], ["Ge", 0.125, 0.125, 0.1301], ["Ge", 0.375, 0.375, 0.1301], ["Ge", 0.125, 0.625, 0.1301], ["Ge", 0.375, 0.875, 0.1301], ["Ge", 0.625, 0.125, 0.1301], ["Ge", 0.875, 0.375, 0.1301], ["Ge", 0.625, 0.625, 0.1301], ["Ge", 0.875, 0.875, 0.1301], ["Ge", 0.0031, 0.0047, 0.0835], ["Ge", 0.247, 0.2497, 0.0856], ["Ge", 0.9981, 0.511, 0.0844], ["Ge", 0.2477, 0.7558, 0.0836], ["Ge", 0.4959, 0.0024, 0.0849], ["Ge", 0.7472, 0.2519, 0.0868], ["Ge", 0.5044, 0.5032, 0.0877], ["Ge", 0.7547, 0.747, 0.0857], ["Ge", 0.138, 0.396, 0.0434], ["Ge", 0.3585, 0.1146, 0.0402], ["Ge", 0.1351, 0.8906, 0.0363], ["Ge", 0.3878, 0.6328, 0.0441], ["Ge", 0.6396, 0.3916, 0.0444], ["Ge", 0.8714, 0.1342, 0.0415], ["Ge", 0.6322, 0.8771, 0.0444], ["Ge", 0.8771, 0.6337, 0.0367], ["Ge", 0.9865, 0.2902, 0.006], ["Ge", 0.2838, 0.971, 0.9735], ["Ge", 0.9993, 0.7754, 0.9913], ["Ge", 0.3025, 0.4855, 0.9992], ["Ge", 0.4854, 0.2717, 0.0139], ["Ge", 0.7676, 0.9809, 0.9979], ["Ge", 0.5354, 0.734, 0.9992], ["Ge", 0.7495, 0.5086, 0.9861], ["Ta", 0.886, 0.7057, 0.8407], ["O", 0.7671, 0.5113, 0.6147], ["O", 0.2957, 0.0594, 0.6344], ["O", 0.378, 0.3692, 0.6826], ["O", 0.1766, 0.9628, 0.7023], ["O", 0.6258, 0.7589, 0.7429], ["O", 0.816, 0.4134, 0.8761], ["O", 0.7815, 0.8947, 0.6317], ["Ta", 0.8783, 0.55, 0.6641], ["O", 0.4914, 0.2691, 0.8999], ["O", 0.1787, 0.7119, 0.7091], ["Y", 0.1619, 0.5195, 0.8442], ["O", 0.278, 0.2706, 0.493], ["Ta", 0.3663, 0.2137, 0.6574], ["O", 0.8087, 0.8245, 0.7989], ["O", 0.017, 0.4667, 0.7914], ["O", 0.2405, 0.2345, 0.9057], ["Ta", 0.5691, 0.1113, 0.9276], ["Ta", 0.0786, 0.1967, 0.8111], ["Ta", 0.6539, 0.1577, 0.6322], ["O", 0.2012, 0.1212, 0.7721], ["O", 0.1848, 0.3119, 0.8286], ["O", 0.0194, 0.9258, 0.4783], ["O", 0.7444, 0.0865, 0.6706], ["Ta", 0.3459, 0.293, 0.8679], ["Y", 0.1513, 0.6119, 0.591], ["O", 0.9608, 0.8075, 0.6939], ["O", 0.9258, 0.4002, 0.675], ["O", 0.8766, 0.9858, 0.5547], ["O", 0.0174, 0.9394, 0.6385], ["O", 0.0023, 0.7163, 0.7877], ["Y", 0.6029, 0.9658, 0.7257], ["Ta", 0.7523, 0.9019, 0.574], ["Ta", 0.297, 0.5135, 0.6924], ["O", 0.9665, 0.844, 0.858], ["O", 0.6814, 0.3216, 0.8226], ["O", 0.5693, 0.1945, 0.9762], ["O", 0.41, 0.1883, 0.8274], ["O", 0.3643, 0.2513, 0.6019], ["O", 0.8453, 0.7824, 0.4685], ["O", 0.3145, 0.9243, 0.8647], ["O", 0.5908, 0.228, 0.5358], ["O", 0.0716, 0.1995, 0.9737], ["Ta", 0.1187, 0.8352, 0.6696], ["Y", 0.3318, 0.0126, 0.8054], ["O", 0.3164, 0.5644, 0.9516], ["Ta", 0.1573, 0.7265, 0.7675], ["Y", 0.621, 0.6477, 0.9086], ["Ta", 0.6061, 0.47, 0.618], ["O", 0.7677, 0.7442, 0.879], ["O", 0.8325, 0.3857, 0.7537], ["O", 0.7613, 0.2289, 0.5936], ["O", 0.1877, 0.6964, 0.8798], ["Ta", 0.5531, 0.0678, 0.5283], ["O", 0.6407, 0.628, 0.4528], ["Ta", 0.8818, 0.9557, 0.6741], ["Ta", 0.0055, 0.7483, 0.488], ["O", 0.5801, 0.4936, 0.8728], ["Ta", 0.5622, 0.6932, 0.6955], ["O", 0.8578, 0.3887, 0.4428], ["O", 0.7172, 0.0856, 0.768], ["O", 0.1576, 0.7242, 0.4643], ["O", 0.8037, 0.5777, 0.8057], ["O", 0.5331, 0.5881, 0.6457], ["O", 0.9739, 0.6169, 0.6238], ["O", 0.0232, 0.7194, 0.5428], ["Ta", 0.837, 0.9896, 0.7891], ["Y", 0.4209, 0.3675, 0.5293], ["O", 0.1902, 0.7719, 0.6247], ["O", 0.4999, 0.7547, 0.8716], ["O", 0.1555, 0.207, 0.5612], ["O", 0.1163, 0.1226, 0.4586], ["O", 0.7706, 0.7468, 0.562], ["Y", 0.825, 0.7158, 0.7445], ["O", 0.0265, 0.465, 0.5643], ["Ta", 0.1165, 0.1132, 0.7208], ["O", 0.0066, 0.3084, 0.9019], ["O", 0.1858, 0.0275, 0.9368], ["O", 0.6482, 0.9336, 0.5268], ["Y", 0.8313, 0.9298, 0.9014], ["O", 0.676, 0.4112, 0.9447], ["Ta", 0.7837, 0.2721, 0.5364], ["O", 0.9734, 0.0466, 0.9099], ["O", 0.2898, 0.8251, 0.9393], ["O", 0.1708, 0.9774, 0.5601], ["Y", 0.8676, 0.5825, 0.5594], ["Y", 0.131, 0.8962, 0.8876], ["Ta", 0.0853, 0.1668, 0.9181], ["O", 0.1182, 0.0928, 0.8529], ["O", 0.7555, 0.1998, 0.483], ["O", 0.9665, 0.5778, 0.8664], ["O", 0.8273, 0.5724, 0.9399], ["O", 0.097, 0.5186, 0.9237], ["O", 0.6943, 0.0098, 0.9481], ["O", 0.9695, 0.0894, 0.6944], ["Ta", 0.4339, 0.8729, 0.9007], ["Y", 0.0305, 0.0653, 0.5283], ["O", 0.2186, 0.1999, 0.687], ["O", 0.401, 0.0514, 0.5483], ["O", 0.6853, 0.1839, 0.8922], ["O", 0.2487, 0.4577, 0.5476], ["O", 0.0485, 0.2609, 0.7463], ["O", 0.0443, 0.7836, 0.9379], ["Ta", 0.8233, 0.4023, 0.811], ["O", 0.364, 0.8748, 0.451], ["O", 0.9091, 0.3904, 0.9723], ["O", 0.425, 0.015, 0.9452], ["O", 0.9614, 0.5865, 0.4795], ["O", 0.7339, 0.6304, 0.6868], ["O", 0.5163, 0.0618, 0.4727], ["O", 0.9302, 0.2687, 0.8208], ["O", 0.9493, 0.5839, 0.7165], ["O", 0.2547, 0.5394, 0.6403], ["O", 0.1604, 0.4624, 0.7184], ["O", 0.776, 0.4286, 0.5321], ["Ta", 0.9408, 0.463, 0.917], ["O", 0.5333, 0.8377, 0.6754], ["O", 0.5057, 0.128, 0.6688], ["O", 0.4716, 0.4539, 0.4765], ["O", 0.947, 0.245, 0.5332], ["O", 0.3329, 0.4514, 0.8636], ["O", 0.5402, 0.0008, 0.8797], ["O", 0.7841, 0.0249, 0.8413], ["O", 0.5223, 0.7896, 0.948], ["Ta", 0.1189, 0.361, 0.5349], ["O", 0.2362, 0.6064, 0.7912], ["Y", 0.6089, 0.1264, 0.8242], ["O", 0.8643, 0.8796, 0.9728], ["O", 0.9876, 0.0513, 0.7783], ["Ta", 0.2683, 0.0902, 0.5804], ["Ta", 0.1874, 0.663, 0.9374], ["O", 0.1299, 0.663, 0.9927], ["O", 0.501, 0.0069, 0.7777], ["O", 0.2232, 0.8628, 0.7845], ["O", 0.4163, 0.619, 0.713], ["O", 0.6202, 0.0414, 0.5919], ["O", 0.5365, 0.471, 0.5689], ["O", 0.0745, 0.3891, 0.4815], ["Ta", 0.9984, 0.4213, 0.7379], ["O", 0.593, 0.3189, 0.641], ["Ta", 0.6533, 0.3624, 0.8917], ["O", 0.8011, 0.9166, 0.7262], ["O", 0.6275, 0.6176, 0.9785], ["O", 0.3939, 0.366, 0.9841]]}, "structure_after_r2scan": {"lattice_angstrom": [[11.361, 0.0, 0.0], [0.0, 11.361, 0.0], [0.0, 0.0, 32.738]], "sites_fractional": [["Ge", 0.027, 0.001, 0.4291], ["Ge", 0.2249, 0.2168, 0.4437], ["Ge", 0.9838, 0.4619, 0.4387], ["Ge", 0.262, 0.7698, 0.4298], ["Ge", 0.4678, 0.9687, 0.4281], ["Ge", 0.7687, 0.26, 0.4329], ["Ge", 0.5253, 0.5152, 0.4355], ["Ge", 0.7418, 0.7093, 0.4333], ["Ge", 0.1312, 0.3651, 0.3952], ["Ge", 0.3629, 0.1214, 0.3922], ["Ge", 0.1314, 0.8709, 0.3834], ["Ge", 0.3791, 0.6203, 0.3933], ["Ge", 0.6232, 0.3694, 0.3916], ["Ge", 0.8782, 0.1177, 0.3916], ["Ge", 0.6301, 0.8638, 0.3944], ["Ge", 0.8809, 0.6038, 0.3893], ["Ge", 0.0024, 0.2487, 0.3483], ["Ge", 0.251, 0.0034, 0.3439], ["Ge", 0.9927, 0.7434, 0.3464], ["Ge", 0.2501, 0.4972, 0.3493], ["Ge", 0.4947, 0.2469, 0.3486], ["Ge", 0.7471, 0.9957, 0.3486], ["Ge", 0.4999, 0.7483, 0.3481], ["Ge", 0.7464, 0.494, 0.346], ["Ge", 0.125, 0.125, 0.3036], ["Ge", 0.375, 0.375, 0.3036], ["Ge", 0.125, 0.625, 0.3036], ["Ge", 0.375, 0.875, 0.3036], ["Ge", 0.625, 0.125, 0.3036], ["Ge", 0.875, 0.375, 0.3036], ["Ge", 0.625, 0.625, 0.3036], ["Ge", 0.875, 0.875, 0.3036], ["Ge", 0.0, 0.0, 0.2603], ["Ge", 0.25, 0.25, 0.2603], ["Ge", 0.0, 0.5, 0.2603], ["Ge", 0.25, 0.75, 0.2603], ["Ge", 0.5, 0.0, 0.2603], ["Ge", 0.75, 0.25, 0.2603], ["Ge", 0.5, 0.5, 0.2603], ["Ge", 0.75, 0.75, 0.2603], ["Ge", 0.125, 0.375, 0.2169], ["Ge", 0.375, 0.125, 0.2169], ["Ge", 0.125, 0.875, 0.2169], ["Ge", 0.375, 0.625, 0.2169], ["Ge", 0.625, 0.375, 0.2169], ["Ge", 0.875, 0.125, 0.2169], ["Ge", 0.625, 0.875, 0.2169], ["Ge", 0.875, 0.625, 0.2169], ["Ge", 0.0, 0.25, 0.1735], ["Ge", 0.25, 0.0, 0.1735], ["Ge", 0.0, 0.75, 0.1735], ["Ge", 0.25, 0.5, 0.1735], ["Ge", 0.5, 0.25, 0.1735], ["Ge", 0.75, 0.0, 0.1735], ["Ge", 0.5, 0.75, 0.1735], ["Ge", 0.75, 0.5, 0.1735], ["Ge", 0.125, 0.125, 0.1301], ["Ge", 0.375, 0.375, 0.1301], ["Ge", 0.125, 0.625, 0.1301], ["Ge", 0.375, 0.875, 0.1301], ["Ge", 0.625, 0.125, 0.1301], ["Ge", 0.875, 0.375, 0.1301], ["Ge", 0.625, 0.625, 0.1301], ["Ge", 0.875, 0.875, 0.1301], ["Ge", 0.0031, 0.0045, 0.0838], ["Ge", 0.2465, 0.2478, 0.086], ["Ge", 0.9979, 0.5091, 0.0849], ["Ge", 0.2459, 0.7552, 0.0847], ["Ge", 0.493, 0.0036, 0.086], ["Ge", 0.7472, 0.2506, 0.0878], ["Ge", 0.5049, 0.5028, 0.088], ["Ge", 0.754, 0.7455, 0.0864], ["Ge", 0.1326, 0.3889, 0.0436], ["Ge", 0.3538, 0.1093, 0.0404], ["Ge", 0.1271, 0.8807, 0.0368], ["Ge", 0.3819, 0.63, 0.0454], ["Ge", 0.6341, 0.3832, 0.0449], ["Ge", 0.8666, 0.1291, 0.0423], ["Ge", 0.6245, 0.8731, 0.0464], ["Ge", 0.87, 0.6256, 0.0375], ["Ge", 0.9836, 0.2786, 0.0072], ["Ge", 0.269, 0.9594, 0.9767], ["Ge", 0.9918, 0.7633, 0.995], ["Ge", 0.2965, 0.4803, 0.0023], ["Ge", 0.4791, 0.2653, 0.0169], ["Ge", 0.7611, 0.973, 0.0012], ["Ge", 0.5298, 0.7289, 0.0018], ["Ge", 0.7397, 0.5006, 0.9892], ["Ta", 0.8672, 0.689, 0.8429], ["O", 0.7497, 0.5033, 0.6157], ["O", 0.2632, 0.0511, 0.6289], ["O", 0.3549, 0.3523, 0.6785], ["O", 0.1598, 0.951, 0.7023], ["O", 0.6042, 0.737, 0.7461], ["O", 0.8006, 0.4006, 0.8785], ["O", 0.7595, 0.8866, 0.6338], ["Ta", 0.86, 0.5381, 0.6645], ["O", 0.4747, 0.2559, 0.9012], ["O", 0.1565, 0.7044, 0.7097], ["Y", 0.1465, 0.5078, 0.8449], ["O", 0.2794, 0.2448, 0.4931], ["Ta", 0.3415, 0.1981, 0.652], ["O", 0.7859, 0.8056, 0.802], ["O", 0.0001, 0.4527, 0.7918], ["O", 0.2277, 0.2224, 0.9074], ["Ta", 0.5561, 0.097, 0.9312], ["Ta", 0.0616, 0.1821, 0.8116], ["Ta", 0.636, 0.1448, 0.6322], ["O", 0.181, 0.104, 0.772], ["O", 0.1689, 0.297, 0.8295], ["O", 0.9921, 0.9177, 0.4754], ["O", 0.7232, 0.0781, 0.6727], ["Ta", 0.3299, 0.2804, 0.8689], ["Y", 0.1302, 0.6023, 0.5897], ["O", 0.939, 0.7956, 0.695], ["O", 0.9083, 0.3886, 0.676], ["O", 0.8636, 0.9668, 0.5571], ["O", 0.9936, 0.9315, 0.6407], ["O", 0.981, 0.7015, 0.7893], ["Y", 0.5819, 0.9397, 0.7309], ["Ta", 0.7322, 0.893, 0.5752], ["Ta", 0.2775, 0.4956, 0.6913], ["O", 0.9489, 0.8266, 0.8604], ["O", 0.6656, 0.3056, 0.8256], ["O", 0.5579, 0.1869, 0.9778], ["O", 0.3923, 0.172, 0.8292], ["O", 0.3465, 0.2373, 0.5967], ["O", 0.8306, 0.7507, 0.4767], ["O", 0.2992, 0.9109, 0.8672], ["O", 0.5733, 0.216, 0.5375], ["O", 0.0636, 0.1832, 0.9748], ["Ta", 0.0969, 0.8246, 0.6696], ["Y", 0.309, 0.9976, 0.8078], ["O", 0.3067, 0.5557, 0.954], ["Ta", 0.1343, 0.7144, 0.768], ["Y", 0.6019, 0.631, 0.9113], ["Ta", 0.5892, 0.457, 0.6179], ["O", 0.7515, 0.7256, 0.8826], ["O", 0.815, 0.3699, 0.7555], ["O", 0.7433, 0.2137, 0.5933], ["O", 0.1716, 0.6839, 0.882], ["Ta", 0.5371, 0.0567, 0.5267], ["O", 0.6305, 0.6185, 0.4554], ["Ta", 0.8589, 0.9448, 0.6763], ["Ta", 0.9983, 0.7392, 0.4888], ["O", 0.5619, 0.4784, 0.8749], ["Ta", 0.5411, 0.6726, 0.6982], ["O", 0.851, 0.3843, 0.4489], ["O", 0.6938, 0.0658, 0.7728], ["O", 0.1585, 0.7369, 0.4698], ["O", 0.7857, 0.5607, 0.8086], ["O", 0.514, 0.5672, 0.6487], ["O", 0.9573, 0.6087, 0.6259], ["O", 0.0035, 0.71, 0.5441], ["Ta", 0.8155, 0.9716, 0.7934], ["Y", 0.4005, 0.3601, 0.528], ["O", 0.1677, 0.7629, 0.6246], ["O", 0.478, 0.7363, 0.8757], ["O", 0.1324, 0.1961, 0.5591], ["O", 0.1081, 0.11, 0.4591], ["O", 0.7391, 0.7345, 0.5676], ["Y", 0.8052, 0.7012, 0.7461], ["O", 0.0005, 0.4599, 0.5644], ["Ta", 0.1005, 0.1022, 0.7199], ["O", 0.991, 0.2917, 0.9048], ["O", 0.174, 0.0135, 0.9383], ["O", 0.6372, 0.9263, 0.5262], ["Y", 0.8182, 0.9106, 0.9056], ["O", 0.6624, 0.4024, 0.9463], ["Ta", 0.7604, 0.2655, 0.5361], ["O", 0.9613, 0.0287, 0.9117], ["O", 0.2781, 0.8127, 0.9429], ["O", 0.1483, 0.9671, 0.5545], ["Y", 0.844, 0.5793, 0.5586], ["Y", 0.1157, 0.8804, 0.8893], ["Ta", 0.073, 0.1501, 0.9191], ["O", 0.1058, 0.0807, 0.8543], ["O", 0.7368, 0.1972, 0.4825], ["O", 0.9523, 0.563, 0.8683], ["O", 0.8196, 0.5588, 0.9436], ["O", 0.0849, 0.5027, 0.9257], ["O", 0.6846, 0.0009, 0.9519], ["O", 0.9476, 0.0756, 0.6988], ["Ta", 0.4173, 0.8589, 0.9039], ["Y", 0.0045, 0.0565, 0.5252], ["O", 0.1967, 0.188, 0.6854], ["O", 0.387, 0.0269, 0.5467], ["O", 0.6685, 0.1708, 0.8949], ["O", 0.225, 0.4454, 0.5485], ["O", 0.0306, 0.2465, 0.7482], ["O", 0.0321, 0.77, 0.941], ["Ta", 0.8061, 0.3863, 0.8128], ["O", 0.3636, 0.872, 0.452], ["O", 0.9016, 0.3763, 0.9744], ["O", 0.4126, 0.0004, 0.9497], ["O", 0.9813, 0.5768, 0.477], ["O", 0.7144, 0.6154, 0.6889], ["O", 0.5096, 0.058, 0.4713], ["O", 0.9152, 0.2566, 0.8232], ["O", 0.9286, 0.5698, 0.7182], ["O", 0.2304, 0.5317, 0.6406], ["O", 0.1425, 0.4477, 0.7187], ["O", 0.7506, 0.4225, 0.535], ["Ta", 0.9276, 0.4475, 0.9188], ["O", 0.5109, 0.8182, 0.6794], ["O", 0.4801, 0.1166, 0.6643], ["O", 0.4594, 0.4489, 0.4772], ["O", 0.9239, 0.2378, 0.5345], ["O", 0.316, 0.4391, 0.8649], ["O", 0.5255, 0.9849, 0.8837], ["O", 0.7633, 0.0047, 0.8458], ["O", 0.5149, 0.781, 0.9506], ["Ta", 0.0921, 0.3517, 0.5358], ["O", 0.2157, 0.5965, 0.792], ["Y", 0.5882, 0.1089, 0.828], ["O", 0.8553, 0.8701, 0.9765], ["O", 0.9638, 0.0371, 0.7851], ["Ta", 0.2487, 0.0785, 0.5738], ["Ta", 0.1728, 0.6468, 0.9394], ["O", 0.1193, 0.6478, 0.9949], ["O", 0.4791, 0.9847, 0.7819], ["O", 0.1958, 0.8497, 0.7878], ["O", 0.3949, 0.5975, 0.7153], ["O", 0.6024, 0.0256, 0.5927], ["O", 0.5136, 0.4602, 0.5702], ["O", 0.0664, 0.3687, 0.4817], ["Ta", 0.9789, 0.4075, 0.7384], ["O", 0.5804, 0.3073, 0.6416], ["Ta", 0.6374, 0.3484, 0.8939], ["O", 0.78, 0.9015, 0.7291], ["O", 0.6189, 0.6097, 0.982], ["O", 0.3892, 0.3626, 0.9879]]}, "definitions": "The barrier for holes is the channel's valence edge less the insulator's, and that for electrons is the insulator's conduction edge less the channel's. By our own rule, the glass's valence edge passes over one filled level for every 20 anions, which in oxides usually puts it 0.2 to 0.7 eV under the highest, and with nitrogen can put it further. Its conduction edge passes over up to as many empty levels that are spread over fewer than ten atoms.", "run_times": ["r²SCAN and HSE06 on the channel's crystal in our DFT code (8 atoms): 44 s on 16 vCPUs (Intel Xeon).", "melt, quench and vibrations of the glass with PET-MAD, 6 runs (96 atoms): 1,650 to 1,811 s each on 4 vCPUs (AMD EPYC).", "r²SCAN relaxation of the glass in our DFT code, 6 runs (96 atoms): 253 to 549 s each on 16 vCPUs (AMD EPYC, Intel Xeon).", "levels of the glass in our DFT code, once with HSE06 and twice with dielectric-dependent PBE0, 6 runs (96 atoms): 205 to 773 s each on 16 vCPUs (AMD EPYC, Intel Xeon).", "melt and quench of the insulator on the channel with PET-MAD, 10 runs (232 atoms): 1,030 to 1,178 s each on 16 vCPUs (AMD EPYC).", "r²SCAN relaxation of the stack in our DFT code, 10 runs (232 atoms): 278 to 1,105 s each on 16 vCPUs (AMD EPYC, Intel Xeon)."]}